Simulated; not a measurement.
{"formula": "Co3InSnS2", "space_group": "R-3m", "property": "Bader charges", "method": {"name": "r²SCAN, with Bader's analysis of the density", "program": "our DFT code", "known_error": "In our tests on over 100 crystals, our DFT code's and VASP's mean charges of an element differed by 0.01 e in the median, and by about 0.3 e at most, in perchlorates, where our DFT code's match a calculation with all the electrons."}, "notes": ["A Bader charge is not an oxidation state: in a salt it's usually smaller, and in an alloy it also counts how the atoms share the space.", "Our own script averages the atoms' charges, and gives any maximum of the density on a bond between two like atoms of a non-metal or metalloid to those atoms.", "Electrons between the atoms, as in an electride, count as an atom's unless the density has a maximum there.", "The values leave out spin–orbit coupling.", "The remaining notes are on the crystal's structure and ground state.", "A crystal with this formula and space group has been made, but this one began from another, predicted structure, and needn't have the same arrangement of atoms.", "r²SCAN puts the magnetic metals Cr, Fe and Co too low in energy beside many of their compounds, so this crystal's energy above the hull may be too high."], "values": {"mean_charges_e": {"Co": 0.05, "In": 0.68, "Sn": 0.67, "S": -0.76}, "mean_basin_volumes_Å3": {"Co": 11.8, "In": 17.2, "Sn": 18.8, "S": 18.3}}, "structure": {"cell": {"a": 5.336, "c": 13.134}, "sites": [["Co", "9d", 0.5, 0, 0.5], ["In", "3b", 0, 0, 0.5], ["Sn", "3a", 0, 0, 0], ["S", "6c", 0, 0, 0.2787]], "relaxed_in": "r²SCAN", "starting_structure": "a calculated one from the Open Quantum Materials Database"}, "ground_state": {"method": "r²SCAN", "program": "our DFT code", "energy_above_hull_meV_per_atom": 62, "magnetic_order": "none"}, "notes_on_the_results": {"notes": ["The remaining notes are on the crystal's structure and ground state.", "Another structure of this formula, one from the Materials Project in space group R-3m too but with its atoms arranged differently, lies 28 meV per atom below the crystal."]}, "run_times": {"this_property": ["Our DFT code, r²SCAN single point with Bader charges (7 atoms, 9×9×9 k-mesh): 19 s on 4 vCPUs (AMD EPYC)."]}}